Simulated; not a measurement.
{"film": "amorphous In–Zn oxide (In:Zn = 1:1)", "defect": "an oxygen vacancy", "method": "Plane-wave PAW DFT in VASP 6.6.1, with the potentials In_d, Ga_d_GW, Zn, O and H, at 450 eV, in a periodic amorphous cell of about 72 metal atoms, made self-consistent at the one k-point (¼, ¼, ¼). Each run begins with a rough one in PBEsol, which in a charged cell gives a BRMIX warning, as it starts from neutral atoms. Every run is a single point at a structure that r²SCAN relaxed in our DFT code, in a cell that a learned potential had quenched. A defect's structure is a minimum from a search about one site. It needn't be the lowest there, nor its charge the stable one. The cell has one defect for about 100 O, and a uniform background cancels any charge. Its O are matched to the perfect film's by the least movement, which also names any vacant site, and a distance from the defect is from the nearest of that site and its H. r²SCAN and LAK are meta-GGAs, and HSE06 is a screened hybrid. A quadrupole coupling, as NMR sees it, is C_Q = eQV_zz/h, where V_zz is the largest principal value in size of the electric field gradient at the nucleus, with the atoms at rest and no spin. η is that tensor's asymmetry, from 0 to 1, and near 1 the sign of C_Q means little. Q is 2.85783 for ²H, −25.58 for ¹⁷O, 772 for ¹¹⁵In, 107 for ⁷¹Ga and 122 for ⁶⁷Zn, in mb (Pyykkö, Mol. Phys. 116, 1328, 2018), the last good to 8%. The cores are frozen, so their polarisation is left out. The atoms described are any H, any hydroxyl's O, the nearest metal to any H on metal and, where electrons are trapped, the nearby metal or pair of metals whose spheres gain most s electrons in r²SCAN. Beside an H, those must also match the metals that hold the electrons in our DFT code. If that leaves no O or no metal, the most changed one is added, which is that within 4 Å whose 1s level the defect moves most, up or down. In, Ga and Zn count as bonded to O within 2.65, 2.35 and 2.5 Å, and to H within 2.45, 2.2 and 2.25, and H to O within 1.3.", "film's_making": "The film is modelled by 7 cubic, periodic and stoichiometric cells of 162 atoms, with no surface and no hydrogen of their own. A learned potential cooled each from a melt, at 10 K/ps from 1,900 to 700 K, at no pressure. 5 more of this film's cells were dropped for beginning to crystallise. r²SCAN relaxed the cells to zero pressure, though a cube keeps a shear stress of about 1 GPa, and aged them: it put a vacancy (neutral, and +2) or a proton at each O, or a hydride beside each metal atom, relaxed, undid that and relaxed again, and kept any form that was over 0.04 eV lower with no O–O or metal–metal bond. A wider search can still find lower ones. A sputtered or ALD film isn't made so, and its structure may differ.", "known_errors": "Against PySCF's r²SCAN with all electrons in 11 small molecules, the gradients at In, Ga and Zn were on average 10 to 12% too small with the usual potentials, and 2 to 4% with semicore ones, which free the next s and p shells. With either they were about 4% too small at O, and 3% too large at H. In four cells of amorphous InGaZnO₄, semicore potentials raised In's by 10%, Ga's by 9% and Zn's by 4%. No value here is corrected for that. In five defects' cells with the usual potentials, a cutoff of 600 eV or four k-points moved an element's in r²SCAN by under 1% on average. No larger cell was tried, and no second code has repeated a film.", "lab_check": "Against seven measured couplings of Zn, Ga and O in crystalline oxides and hydroxides, r²SCAN's median miss was 20%, which misses our bar of 15%, LAK's 20% and HSE06's 18%. r²SCAN's were 20 to 26% too small at three Ga, 43% at the one Zn, and up to 17% too large at three O. With semicore potentials, which we tried afterwards, its median miss was 18%. We found none at In or H, or in a film.", "series": "Quadrupole couplings: oxygen vacancies in amorphous In–Zn oxide (In:Zn = 1:1)", "cell": {"name": "cell 2, site 135", "atoms_with_no_defect": "In36 Zn36 O90", "side_Å": 12.77, "film's_density_g/cm³": 6.32}, "charge": "+2", "metals_about_the_vacant_site_in_the_perfect_film": "In3Zn", "atoms_within_4_Å_of_the_defect_or_described_below,_by_their_numbers_in_this_cell,_xyz_in_Å": "the vacant site: 0.00 0.00 0.00; O 139: -0.26 -1.47 -0.41; Zn 47: 0.73 -0.49 -1.92; In 4: -2.10 -0.59 0.03; O 96: -1.46 1.14 1.48; In 32: 0.08 2.39 0.83; In 6: 1.42 -2.25 0.54; O 140: -0.86 0.87 -2.57; O 127: 1.74 1.50 1.92; O 130: 2.37 -1.72 -1.20; O 132: 1.53 -1.69 2.46; O 102: 2.04 0.78 -2.56; O 126: 1.41 3.02 -0.59; Zn 59: -2.09 2.08 -1.72; O 74: -2.51 -1.44 1.86; O 149: -2.45 -1.55 -1.90; O 111: -3.27 1.03 -0.56; In 8: 1.38 0.12 3.54; O 95: -1.75 3.38 -0.19; In 34: -1.17 -3.19 -1.74; O 81: 0.13 -1.93 -3.30; Zn 39: 2.94 2.17 -1.49", "nuclei": [{"nucleus": "¹⁷O of atom 96", "is": "the most changed O within 4 Å", "neighbours_(and_how_many_O_each_metal_has)": "In at 2.09 Å (5 O), In at 2.19 Å (6 O), In at 2.28 Å (6 O), In at 2.34 Å (5 O)", "from_the_defect_Å": 2.37, "in_the_perfect_film": "In at 2.12 Å (6 O), In at 2.13 Å (6 O), In at 2.15 Å (6 O), In at 2.57 Å (5 O)", "moved_from_there_Å": 0.85, "in_the_perfect_film_in_r²SCAN": {"C_Q_MHz": 2.74, "η": 0.73}, "C_Q_MHz": {"r²SCAN": -3.31, "LAK": -3.11, "HSE06": -3.49}, "η": {"r²SCAN": 0.53, "LAK": 0.55, "HSE06": 0.52}}, {"nucleus": "¹¹⁵In of atom 32", "is": "the most changed metal within 4 Å", "neighbours": "O at 2.05, 2.09, 2.14, 2.18 and 2.32 Å; nearest metal Zn at 2.99 Å", "from_the_defect_Å": 2.54, "in_the_perfect_film": "O at 2.09, 2.12, 2.16, 2.23, 2.28 and 2.52 Å; nearest metal Zn at 3.07 Å", "moved_from_there_Å": 0.3, "in_the_perfect_film_in_r²SCAN": {"C_Q_MHz": -224, "η": 0.2}, "C_Q_MHz": {"r²SCAN": -260, "LAK": -258, "HSE06": -276}, "η": {"r²SCAN": 0.7, "LAK": 0.68, "HSE06": 0.7}}], "other_atoms_within_4_Å": {"columns": "the atom (and its neighbours), its distance from the defect in Å, C_Q in MHz in the perfect film in r²SCAN, the same here in r²SCAN, LAK and HSE06, and η here in r²SCAN", "rows": ["O 139 (In3Zn, was In4) 1.55 1.49 -2.22 -1.99 -2.44 0.74", "Zn 47 (5 O) 2.11 12.0 -21.2 -21.6 -22.0 0.63", "In 4 (5 O) 2.18 176 305 301 321 0.26", "In 6 (4 O, was 5 O) 2.71 232 -294 -290 -315 0.14", "O 140 (In2Zn2) 2.84 2.74 -1.60 -1.54 1.71 0.97", "O 127 (In2Zn2) 2.99 1.70 1.39 1.26 1.52 0.84", "O 130 (InZn3) 3.16 -4.27 4.03 3.82 -4.21 0.98", "O 132 (In3Zn) 3.35 -3.93 -4.72 -4.40 -5.04 0.39", "O 102 (InZn3) 3.36 2.74 2.81 2.63 2.95 0.44", "O 126 (In2Zn) 3.38 5.28 5.43 4.94 5.77 0.61", "Zn 59 (4 O) 3.41 -16.1 15.0 15.3 15.2 0.69", "O 74 (In3) 3.44 4.73 -2.63 -2.40 -2.86 0.51", "O 149 (In3Zn) 3.47 2.38 2.16 2.13 2.27 0.57", "O 111 (In2Zn2) 3.48 1.21 -1.33 -1.24 -1.45 0.32", "In 8 (6 O) 3.80 228 191 187 200 0.12", "O 95 (In3Zn) 3.81 -2.80 -2.00 -1.98 -2.04 0.41", "In 34 (6 O, was 5 O) 3.82 182 -292 -291 -308 0.21", "O 81 (In3Zn2, was In2Zn2) 3.83 3.00 -2.59 -2.49 -2.67 0.55", "Zn 39 (4 O) 3.94 -12.9 -7.4 -7.5 -7.5 0.19"]}, "run_times": ["r²SCAN ground state, with core levels and field gradients, in VASP, 2 runs (161 to 162 atoms): 742 to 1,083 s each on 16 vCPUs (AMD EPYC, Intel Xeon).", "LAK ground state, with core levels and field gradients, in VASP (161 atoms): 898 s on 16 vCPUs (Intel Xeon).", "HSE06 ground state, with core levels and field gradients, in VASP (161 atoms): 2,167 s on 16 vCPUs (AMD EPYC)."]}